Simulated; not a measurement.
{"formula": "Y2Fe5B4", "space_group": "Fmmm", "property": "Bader charges", "method": {"name": "r²SCAN, with Bader's analysis of the density", "program": "our DFT code", "known_error": "In our tests on over 100 crystals, our DFT code's and VASP's mean charges of an element differed by 0.01 e in the median, and by about 0.3 e at most, in perchlorates, where our DFT code's match a calculation with all the electrons."}, "notes": ["Sites are numbered by element in the order of the structure's list, and are given only where an element's atoms differ by 0.05 e or more.", "A Bader charge is not an oxidation state: in a salt it's usually smaller, and in an alloy it also counts how the atoms share the space.", "Our own script averages the atoms' charges, and gives any maximum of the density on a bond between two like atoms of a non-metal or metalloid to those atoms.", "Electrons between the atoms, as in an electride, count as an atom's unless the density has a maximum there.", "The remaining notes are on the crystal's structure and ground state.", "r²SCAN puts the magnetic metals Cr, Fe and Co too low in energy beside many of their compounds, so one that has been made can seem unstable, most of all where that element is among its competing phases.", "r²SCAN can give a metal moments that are too large, or that the real one lacks, and can choose the wrong order."], "caution": "The crystal's structure or ground state is in some doubt; see the notes after the results.", "structure": {"cell": {"a": 5.105, "b": 9.426, "c": 10.877}, "sites": [["Y", "8i", 0, 0, 0.3504], ["Fe", "4a", 0, 0, 0], ["Fe", "8e", 0.25, 0.25, 0], ["Fe", "8f", 0.25, 0.25, 0.25], ["B", "16m", 0, 0.1577, 0.1356]], "relaxed_in": "r²SCAN", "starting_structure": "a calculated one from the Open Quantum Materials Database"}, "values": {"mean_charges_e": {"Y": 1.69, "Fe": 0.01, "B": -0.85}, "charges_of_unlike_sites_e": {"Fe1": -0.06, "Fe2": 0.17, "Fe3": -0.13}, "mean_basin_volumes_Å3": {"Y": 14.0, "Fe": 12.1, "B": 10.6}}, "ground_state": {"method": "r²SCAN", "program": "our DFT code", "energy_above_hull_meV_per_atom": 55, "magnetic_order": "ferrimagnetic", "kind_of_order_is_decided_in_this_method": false}, "notes_on_the_results": {"notes": ["The remaining notes are on the crystal's structure and ground state.", "The magnetic order is undecided, since the lowest states are too close to rank with confidence."]}, "run_times": {"this_property": ["Our DFT code, r²SCAN single point with Bader charges (11 atoms, 768 k-points, spin-polarised): 35 s on 16 vCPUs (AMD EPYC)."]}}